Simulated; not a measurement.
{"step": "CH3O* → CH3* + O*", "face": "δ-Ni₂Si(100)", "about": "Part of a network of reactions for the thermal atomic layer deposition of Ni2Si on itself. The slab was cut from the crystal at rev-vdW-DF2's lattice (a = 5.016, b = 3.715, c = 7.040 Å), and is 6.9 Å thick, with its lowest 44% of atoms held and Ni outermost. In rev-vdW-DF2 it had the lowest surface energy, by only 1 to 3%, of 57 endings of 9 low-index faces that aren't polar, each in its smallest cell, at chemical potentials midway between those of the film's equilibria with its two neighbouring solids. In rev-vdW-DF2's tests of this slab with Cl, CO and an adatom, a finer k-mesh than the energies' moved an energy of adsorption by up to 0.007 eV (0.5%), a wider cell (where the site was the same) by 0.009 eV (0.7%), and more held layers by 0.07 eV (5.0%), where the percentages are of those energies' mean size. The film is taken to be this form of the crystal, though it may grow in another, or be amorphous.", "method": "Plane-wave PAW DFT in our DFT code. rev-vdW-DF2 made the structures and vibrations, from starts that learned potentials proposed, and r²SCAN+rVV10, optB88-vdW and RPBE are single points on those structures. optB88-vdW is close kin to rev-vdW-DF2, so their agreement shows little, and RPBE has no dispersion, so it binds large fragments too weakly. A star marks what is adsorbed. Each fragment is alone in its cell on a clean face, where a film that grows is crowded and rough. Energies are electronic, with no zero-point energy unless they say so. The slab is Ni48Si24, with its lowest 32 atoms held, in a cell of 1.05 nm² by 22.5 Å, with a dipole correction. Its k-mesh is 2×2 shifted for structures and 3×3 for energies, which are extrapolated from a Gaussian smearing of 0.2 eV. Each energy had a search for lower electronic states. rev-vdW-DF2's also tested for a magnet, and the other methods have spin only where it found one. Wavenumbers are with the slab held still, so by the reduced mass the stretch of a bond to one of its atoms is too low, by up to about half where that atom is much the lighter. Reactants and products are each at their lowest found, and apart, from runs that aren't among those timed here. Atoms count as bonded within 1.22 times the sum of their covalent radii plus 0.1 Å, and hollows of different stacking aren't told apart.", "search": "The learned potential PET-MAD began 18 scans and 40 guesses with the bonds half made, and refined the lowest, which it also tried at 24 other places. Another learned potential climbed from 32 copies of the lowest tops. DFT tried 4 of the lowest paths, and a lower one may exist. Moves between sites and conformers are taken to be faster than the step. One calculator jumped between all these structures, which is the likely cause of any warning on its trajectory's energy.", "known_errors": ["Against 15 barriers of small molecules on Ru, Rh, Ir and NiAl, derived from measurements (three are those of functionals that match molecular beams, one of them RPBE), the mean absolute error was 0.41 eV (46% of the mean size) in rev-vdW-DF2, 0.50 (55%) in r²SCAN+rVV10, 0.35 (39%) in optB88-vdW and 0.16 (18%) in RPBE. On average rev-vdW-DF2 put the 7 from the gas 0.56 eV (77%) too low, the 5 splittings on the surface 0.29 eV (31%) too low and the 3 recombinations 0.28 eV (22%) too high. In rev-vdW-DF2, 29 differences between them of over 0.2 eV (0.87 on average) were 58% off, and 86% had the right sign. So rev-vdW-DF2 missed our pass mark (0.2 eV and 25%, with differences under 50% off and 85% right in sign). RPBE met it. Trends between faces are barely tested. No measured case had a halogen, a precursor or a large ligand, or was on Mo or a silicide.", "A random 162 steps were searched again on PET-MAD alone, about three times as hard and from another seed. In rev-vdW-DF2 its top was over 0.1 eV lower (about 14% of a typical barrier) in 24, and that much higher in 11. Only 10 of the lower ones were converged saddles that lead to the products, and those were at most 0.5 eV lower.", "As a test of the program alone, VASP made r²SCAN+rVV10 single points on the same structures for 1099 steps of smaller fragments without spin. Its barriers differed from our DFT code's by a mean 0.004 eV (0.6% of their mean size), and by at most 0.03."], "outcome": "The top is a saddle that was converged on DFT's forces, with a negative curvature along its mode. DFT relaxations from its two sides gave the structures before and after it. Those could stop at 0.05 eV/Å, so either may be a shelf and no true minimum.", "top_above_the_reactants_eV": {"rev-vdW-DF2": 1.37, "r²SCAN+rVV10": 1.4, "optB88-vdW": 1.41, "RPBE": 1.42, "range": "0.05 eV, 4% of their mean size (0.04 eV without RPBE)"}, "reaction_energy_eV": {"rev-vdW-DF2": -0.31, "r²SCAN+rVV10": -0.46, "optB88-vdW": -0.28, "RPBE": -0.27, "range": "0.19 eV, 58% of their mean size (0.18 eV without RPBE)", "signs": "agree"}, "rates": {"about": "By transition-state theory, at kT/h over the highest in free energy of the top and the two sides, with no tunnelling, diffusion or count of equivalent paths. Where two fragments meet, a constant is per site, and is to be multiplied by both coverages. The adsorbate's atoms vibrate harmonically on a rigid slab, with imaginary modes and those under 50 cm⁻¹ raised to that, which understates the entropy of what is loosely bound.", "°C": [200, 300, 400], "forward": {"rev-vdW-DF2_zero_point_change_to_the_top_eV": -0.11, "rev-vdW-DF2_prefactor_over_the_top_at_300_°C_per_s": "4.3e+12", "log10_rate_constant_per_s": {"rev-vdW-DF2": [-0.9, 1.6, 3.3], "r²SCAN+rVV10": [-1.2, 1.3, 3.0], "optB88-vdW": [-1.3, 1.2, 3.0], "RPBE": [-1.3, 1.2, 2.9], "range": [0.4, 0.4, 0.4], "range_without_RPBE": [0.4, 0.4, 0.3]}}, "backward": {"rev-vdW-DF2_zero_point_change_to_the_top_eV": -0.02, "rev-vdW-DF2_prefactor_over_the_top_at_300_°C_per_s": "1.4e+13", "log10_rate_constant_per_s": {"rev-vdW-DF2": [-4.6, -1.5, 0.7], "r²SCAN+rVV10": [-6.5, -3.1, -0.6], "optB88-vdW": [-4.7, -1.5, 0.7], "RPBE": [-4.6, -1.5, 0.7], "range": [1.9, 1.6, 1.3], "range_without_RPBE": [1.9, 1.6, 1.3]}}}, "in_rev-vdW-DF2": {"apart": {"CH3O*": "O to 1 Ni and 1 Si", "CH3*": "C to 1 Ni and 1 Si; H to 1 Ni", "O*": "O to 1 Ni and 1 Si"}, "along_the_path": {"before": {"eV_against_the_top_on_the_structures_mesh": -1.36, "parting_C1–O5_Å": 1.45, "bonded": "O to 1 Ni and 1 Si"}, "top": {"eV_against_the_top_on_the_structures_mesh": 0.0, "parting_C1–O5_Å": 1.86, "bonded": "C to 1 Ni; O to 1 Ni and 1 Si"}, "after": {"eV_against_the_top_on_the_structures_mesh": -1.39, "parting_C1–O5_Å": 3.3, "bonded": "C to 2 Ni; O to 1 Ni and 1 Si"}}, "at_the_top": {"bonds_to_the_slab_Å": {"C1–Ni(s)": [2.05], "O5–Si(s)": [1.7], "O5–Ni(s)": [1.94]}, "own_bonds_Å": {"C1–H2": 1.09, "C1–H3": 1.13, "C1–H4": 1.09}, "bader_charge_e": -0.94, "bader_charges_e": {"C1": 0.02, "H2": 0.07, "H3": 0.05, "H4": 0.08, "O5": -1.16}, "work_function_eV": {"clean": 4.95, "with_it": 4.51}, "d_band_centre_of_the_bonded_atoms_when_clean_eV": -1.33, "largest_move_of_a_slab_atom_Å": 0.18, "wavenumbers_cm-1": "523i 100 134 254 286 330 478 779 850 1149 1308 1382 2687 3058 3149", "structure_Å": "C1 0.00 0.00 2.04; H2 0.36 -1.03 2.13; H3 0.84 0.73 1.88; H4 -0.68 0.33 2.83; O5 -1.45 -0.31 0.91; Ni(s) -0.03 0.78 0.15; Si(s) -1.63 -1.00 -0.63"}}, "run_times": ["a search for a fragment's poses with the learned potential PET-MAD (77 atoms): 270 s on 16 vCPUs (AMD EPYC).", "a search for a step's saddles with the learned potential PET-MAD (77 atoms): 1,063 s on 16 vCPUs (AMD EPYC).", "rev-vdW-DF2 search for a saddle and its ends in our DFT code, with the learned potential PET-MAD choosing the steps, 2 runs (77 atoms): 340 to 787 s each on 16 vCPUs (AMD EPYC).", "rev-vdW-DF2 relaxation of a slab in our DFT code (72 atoms): 23 s on 16 vCPUs (AMD EPYC).", "rev-vdW-DF2 single point on a slab in our DFT code, with a search for lower electronic states, 3 runs (72 to 77 atoms): 21 to 257 s each on 16 vCPUs (AMD EPYC).", "r²SCAN+rVV10 single point on a slab in our DFT code, with a search for lower electronic states, 2 runs (72 to 77 atoms): 89 to 217 s each on 16 vCPUs (AMD EPYC).", "optB88-vdW single point on a slab in our DFT code, with a search for lower electronic states, 2 runs (72 to 77 atoms): 32 to 67 s each on 16 vCPUs (AMD EPYC).", "RPBE single point on a slab in our DFT code, with a search for lower electronic states, 2 runs (72 to 77 atoms): 26 to 38 s each on 16 vCPUs (AMD EPYC).", "searches for saddles and their ends with a learned potential, and not DFT (77 atoms): 33 s on one shared H100.", "rev-vdW-DF2 force constants of an adsorbate by finite differences in our DFT code (77 atoms): 374 s on 16 vCPUs (AMD EPYC)."]}